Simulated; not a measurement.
{"material": "amorphous Ti₀.₉Zr₀.₁O₂ on monolayer MoS₂", "family": "amorphous insulators on monolayer channels", "design": {"channel": "MoS2", "host": "Ti", "guest": "Zr", "share": 0.1, "nitrogen": 0}, "what": "one periodic stack of amorphous Ti₀.₉Zr₀.₁O₂ and monolayer MoS₂, with two interfaces", "formula": "Mo12Ti34Zr4H8O80S24", "method": "A stack is periodic, with one perfect trigonal prismatic sheet of 12 formula units between the two faces of a film of the insulator. The film was melted and quenched alone by the learned potential PET-MAD, with every mass set to 25 u, and four hydrogens on each face, which extra anions balance (two H₂O in an oxide). Restraints kept it within 21 Å, the anions apart, and each hydrogen on an anion near its face. That potential, with D3's dispersion, laid the sheet on the film and set the stack's height. Then r²SCAN+rVV10 relaxed its atoms for up to about eight steps at Γ, and r²SCAN at one other k-point lined up the sheet and the film's middle by the potentials at their atoms. The insulator's edges are medians over 6 cells of the glass alone, which PET-MAD quenched and r²SCAN relaxed. They are from PBE0 with 1/ε∞ of exact exchange, in one snapshot of PET-MAD's zero-point and 300 K vibrations. The sheet is cut from the 2H crystal, as r²SCAN+rVV10 relaxes that. Its edges are the free sheet's in HSE06, each moved as spin–orbit coupling moves r²SCAN's. The code is our DFT code, but for the crystal, the spin–orbit shifts and the glass's ε∞, which are VASP's.", "check_against_measurements": {"summary": "This method failed its check, against 20 barriers for holes by photoemission on MoS₂ and WS₂ of one or more layers. A change of insulator was 1.31 eV off (root mean square), where 0.5 was allowed and predicting no change gives 1.28. The values were 1.0 eV off, and the worst, one each of TiO₂ and ZnO, 2.5 eV. Three changes of channel on silica were 0.95 eV off, against 0.57. Six conduction edges by internal photoemission were from 0.4 eV too low to 1.4 eV too high. These figures are from before hydrogen was tethered to the anions in the melt. The channel's gap, which the barrier for electrons subtracts, is unchecked, as are the density, the permittivity and the bonds.", "properties": {}}, "caveats": ["The barriers rest on the dipoles of the film's faces, which the potential and the assumed amount of hydrogen set, and the standard errors leave that out. The potential feels no long-range field, and nothing keeps a film unpolarised. So a stack's barriers are for the film's middle, between faces whose own can differ by 2 eV. An insulator that is grown on a sheet may meet it quite differently, and its screening of the sheet's gap isn't included.", "A stack has a gap if r²SCAN gives it over 0.3 eV at its one k-point. The others are averaged in, and the mean is unsound if they are the majority.", "By our own rule, a cell is partly crystallised if its cations' strongest Bragg peak is over half a perfect crystal's. Glassy ones have 0.15 to 0.4 of it, and some lie between.", "The hybrid's gaps of these glasses can miss those of real films by about 2 eV either way. Silica's is 9.9 eV against a measured 8.9 (Afanas'ev and Stesmans, 2000).", "The quick quench leaves defects in some films, such as molecules of water, or silicon with under four anions."], "against_photoemission": "This very pair wasn't compared. In the check's TiO₂ on monolayer MoS₂, the barrier for holes is within 0.1 eV of one group's measured value. In the check's TiO₂ on multilayer MoS₂, the barrier for holes is 2.49 eV above one group's measured value. Those two groups' measurements conflict by about 2.5 eV, once the calculated change with thickness is allowed for. This design may miss by another amount.", "this_stack": {"electron_barrier_ev": 0.535, "hole_barrier_ev": 2.212, "r2scan_gap_at_one_k_point_ev": 1.709}, "mean_of_all_stacks": {"electron_barrier_ev": 0.521, "hole_barrier_ev": 2.227, "percent_with_a_gap": 100.0}, "partly_crystallised": false, "strongest_bragg_peak_of_the_cations": 0.287, "closest_pair_across_without_hydrogen": {"atoms": "S–O", "angstrom": 2.9}, "hydrogens_on_no_anion": 0, "oxygens_with_two_or_more_hydrogens": 1, "quench_ps": 14.7, "structure_from_learned_potential": {"lattice_angstrom": [[11.0, 0.0, 0.0], [-5.5, 9.526, 0.0], [0.0, 0.0, 23.998]], "sites_fractional": [["Mo", 0.1625, 0.647, 0.07], ["S", 0.8253, 0.3113, 0.0068], ["S", 0.8285, 0.3126, 0.1353], ["Mo", 0.3302, 0.9809, 0.0691], ["S", 0.9942, 0.6456, 0.0057], ["S", 0.9959, 0.6477, 0.1348], ["Mo", 0.1626, 0.1479, 0.0696], ["S", 0.8277, 0.8133, 0.0064], ["S", 0.8294, 0.8141, 0.1353], ["Mo", 0.329, 0.4799, 0.071], ["S", 0.9945, 0.147, 0.0052], ["S", 0.9964, 0.1482, 0.135], ["Mo", 0.4954, 0.8131, 0.0705], ["S", 0.1633, 0.4803, 0.006], ["S", 0.1616, 0.4806, 0.1351], ["Mo", 0.4949, 0.3134, 0.0705], ["S", 0.1621, 0.9806, 0.0046], ["S", 0.165, 0.9816, 0.1331], ["Mo", 0.6613, 0.6461, 0.071], ["S", 0.3297, 0.3152, 0.0056], ["S", 0.328, 0.3128, 0.1353], ["Mo", 0.8289, 0.9808, 0.0708], ["S", 0.4949, 0.6454, 0.0064], ["S", 0.4952, 0.6472, 0.1358], ["Mo", 0.6606, 0.1463, 0.0711], ["S", 0.3295, 0.8129, 0.005], ["S", 0.3287, 0.8148, 0.1346], ["Mo", 0.8273, 0.4791, 0.0708], ["S", 0.4968, 0.1484, 0.0054], ["S", 0.4937, 0.1466, 0.1351], ["Mo", 0.9956, 0.8137, 0.0699], ["S", 0.6616, 0.4803, 0.0059], ["S", 0.6609, 0.4796, 0.1357], ["Mo", 0.9948, 0.3133, 0.0702], ["S", 0.6624, 0.9811, 0.0063], ["S", 0.6619, 0.9803, 0.1357], ["Ti", 0.6299, 0.3929, 0.7939], ["Ti", 0.5638, 0.4649, 0.4666], ["Ti", 0.3976, 0.2353, 0.3543], ["O", 0.9624, 0.7884, 0.7788], ["O", 0.0868, 0.7203, 0.8595], ["O", 0.5947, 0.5303, 0.2947], ["O", 0.922, 0.3913, 0.5937], ["O", 0.3953, 0.6569, 0.7743], ["O", 0.2026, 0.4502, 0.6885], ["Zr", 0.6932, 0.4183, 0.3143], ["O", 0.7149, 0.8174, 0.7871], ["O", 0.5427, 0.7995, 0.8955], ["O", 0.1427, 0.1295, 0.5321], ["O", 0.3957, 0.0539, 0.6172], ["O", 0.5515, 0.7559, 0.3533], ["Ti", 0.0598, 0.5808, 0.5992], ["Ti", 0.9807, 0.9736, 0.3107], ["O", 0.3386, 0.5403, 0.4997], ["O", 0.8156, 0.6049, 0.3566], ["O", 0.8891, 0.6933, 0.4627], ["O", 0.6881, 0.4054, 0.4798], ["O", 0.0818, 0.884, 0.5856], ["O", 0.8068, 0.0883, 0.8563], ["O", 0.1314, 0.6881, 0.5279], ["O", 0.0818, 0.3338, 0.513], ["Ti", 0.5237, 0.0783, 0.5654], ["Ti", 0.46, 0.7476, 0.5149], ["Ti", 0.7595, 0.0028, 0.6761], ["O", 0.9349, 0.4525, 0.4719], ["O", 0.5135, 0.2222, 0.3058], ["O", 0.5292, 0.3771, 0.3935], ["O", 0.6017, 0.8538, 0.7036], ["O", 0.3996, 0.2694, 0.6815], ["Ti", 0.8719, 0.2025, 0.5812], ["Ti", 0.7746, 0.4122, 0.5501], ["O", 0.644, 0.633, 0.4206], ["O", 0.2533, 0.793, 0.7676], ["O", 0.807, 0.4257, 0.2513], ["Ti", 0.3559, 0.5867, 0.6372], ["O", 0.3872, 0.3263, 0.4929], ["Ti", 0.4443, 0.8743, 0.7384], ["Ti", 0.0121, 0.0021, 0.5922], ["O", 0.6366, 0.6051, 0.5237], ["Ti", 0.0251, 0.772, 0.5235], ["Zr", 0.1551, 0.5449, 0.4627], ["O", 0.6165, 0.8291, 0.4747], ["O", 0.1517, 0.1942, 0.4305], ["O", 0.713, 0.6105, 0.6389], ["O", 0.4545, 0.0268, 0.7147], ["O", 0.8306, 0.904, 0.6365], ["O", 0.4271, 0.111, 0.5109], ["O", 0.2969, 0.3778, 0.6059], ["Ti", 0.7661, 0.7779, 0.4694], ["O", 0.0684, 0.6221, 0.6712], ["O", 0.9937, 0.1886, 0.6364], ["O", 0.987, 0.1386, 0.3287], ["O", 0.6286, 0.3509, 0.5993], ["O", 0.0878, 0.6684, 0.4071], ["O", 0.2286, 0.023, 0.7528], ["Ti", 0.5807, 0.4272, 0.6613], ["Ti", 0.703, 0.7221, 0.5905], ["Ti", 0.8966, 0.5612, 0.4156], ["O", 0.5915, 0.0139, 0.313], ["O", 0.2764, 0.2916, 0.3292], ["Ti", 0.9624, 0.5372, 0.8492], ["O", 0.7301, 0.2153, 0.5286], ["Ti", 0.7981, 0.7124, 0.8179], ["O", 0.7904, 0.5375, 0.8405], ["Ti", 0.9836, 0.123, 0.4718], ["O", 0.1834, 0.2405, 0.8585], ["Ti", 0.254, 0.3617, 0.5322], ["O", 0.8057, 0.8321, 0.3077], ["O", 0.571, 0.957, 0.8017], ["O", 0.5208, 0.7017, 0.5901], ["O", 0.9661, 0.4252, 0.9038], ["Ti", 0.2812, 0.1138, 0.4809], ["O", 0.3356, 0.8781, 0.3612], ["O", 0.8038, 0.8099, 0.8796], ["Zr", 0.5041, 0.8802, 0.3943], ["O", 0.0456, 0.0005, 0.2398], ["O", 0.7879, 0.3652, 0.381], ["O", 0.1559, 0.4483, 0.3934], ["Ti", 0.1905, 0.8753, 0.3947], ["O", 0.666, 0.4023, 0.7189], ["Ti", 0.3225, 0.084, 0.6801], ["O", 0.1997, 0.0113, 0.8529], ["O", 0.4752, 0.9039, 0.55], ["O", 0.0876, 0.9109, 0.3474], ["O", 0.8168, 0.1236, 0.7348], ["O", 0.1533, 0.9154, 0.4723], ["O", 0.8879, 0.0702, 0.5411], ["Ti", 0.5469, 0.6685, 0.7462], ["Ti", 0.1415, 0.8575, 0.8014], ["Ti", 0.702, 0.8936, 0.8555], ["O", 0.701, 0.2766, 0.8127], ["O", 0.7091, 0.0905, 0.622], ["Ti", 0.6627, 0.6762, 0.3405], ["O", 0.4438, 0.2869, 0.8075], ["O", 0.8969, 0.5959, 0.568], ["O", 0.9011, 0.1993, 0.431], ["O", 0.3512, 0.7251, 0.678], ["Ti", 0.1744, 0.2654, 0.6715], ["O", 0.6192, 0.0823, 0.4247], ["O", 0.1732, 0.2321, 0.7452], ["O", 0.02, 0.4892, 0.7877], ["Ti", 0.1314, 0.2805, 0.3681], ["Ti", 0.7652, 0.2472, 0.4418], ["Ti", 0.7283, 0.1313, 0.7981], ["O", 0.486, 0.5465, 0.6859], ["O", 0.2207, 0.5695, 0.5885], ["O", 0.3515, 0.7501, 0.4543], ["Zr", 0.1739, 0.5892, 0.7323], ["O", 0.1524, 0.0832, 0.6496], ["O", 0.8902, 0.9449, 0.4394], ["O", 0.6184, 0.5675, 0.7867], ["Ti", 0.2533, 0.182, 0.8021], ["O", 0.3213, 0.0911, 0.4064], ["O", 0.8616, 0.8284, 0.5418], ["H", 0.0497, 0.9238, 0.2224], ["H", 0.8957, 0.4775, 0.233], ["H", 0.6914, 0.0598, 0.3068], ["H", 0.5632, 0.0853, 0.3089], ["H", 0.92, 0.3242, 0.9012], ["H", 0.4566, 0.7944, 0.8838], ["H", 0.1638, 0.0044, 0.8901], ["H", 0.1101, 0.2628, 0.853]]}, "structure_after_r2scan": {"lattice_angstrom": [[11.0, 0.0, 0.0], [-5.5, 9.526, 0.0], [0.0, 0.0, 23.998]], "sites_fractional": [["Mo", 0.1673, 0.6075, 0.0677], ["S", 0.8312, 0.2724, 0.0039], ["S", 0.8342, 0.2738, 0.1333], ["Mo", 0.3346, 0.9408, 0.0676], ["S", 0.9996, 0.6082, 0.0036], ["S", 0.0009, 0.6069, 0.1333], ["Mo", 0.1672, 0.1085, 0.0677], ["S", 0.8344, 0.7736, 0.004], ["S", 0.8337, 0.7744, 0.134], ["Mo", 0.334, 0.441, 0.0679], ["S", 0.0, 0.1073, 0.0023], ["S", 0.0009, 0.1094, 0.1326], ["Mo", 0.5009, 0.7738, 0.0677], ["S", 0.1676, 0.4412, 0.0025], ["S", 0.1671, 0.4409, 0.1328], ["Mo", 0.5001, 0.2739, 0.0679], ["S", 0.1664, 0.9404, 0.0029], ["S", 0.1687, 0.9417, 0.1323], ["Mo", 0.6671, 0.6074, 0.0685], ["S", 0.3342, 0.2746, 0.0026], ["S", 0.3335, 0.2743, 0.1331], ["Mo", 0.8346, 0.9412, 0.0684], ["S", 0.5013, 0.6072, 0.0029], ["S", 0.5001, 0.6074, 0.1332], ["Mo", 0.6666, 0.1068, 0.0686], ["S", 0.3342, 0.7739, 0.0026], ["S", 0.3343, 0.7741, 0.1327], ["Mo", 0.8332, 0.4405, 0.0683], ["S", 0.5012, 0.1075, 0.0028], ["S", 0.4997, 0.1071, 0.1333], ["Mo", 0.0001, 0.774, 0.0688], ["S", 0.6672, 0.4411, 0.003], ["S", 0.6659, 0.4401, 0.1333], ["Mo", 0.0005, 0.2745, 0.0675], ["S", 0.6688, 0.9417, 0.0033], ["S", 0.667, 0.9399, 0.1334], ["Ti", 0.6244, 0.4018, 0.7953], ["Ti", 0.564, 0.4804, 0.4657], ["Ti", 0.402, 0.2484, 0.3545], ["O", 0.9549, 0.8031, 0.7826], ["O", 0.0811, 0.7263, 0.8603], ["O", 0.6017, 0.5475, 0.2944], ["O", 0.918, 0.4026, 0.5936], ["O", 0.3848, 0.6617, 0.7748], ["O", 0.2018, 0.4604, 0.6889], ["Zr", 0.6989, 0.4345, 0.3139], ["O", 0.7062, 0.8269, 0.7905], ["O", 0.5178, 0.7876, 0.8914], ["O", 0.1424, 0.1443, 0.5326], ["O", 0.398, 0.0737, 0.6187], ["O", 0.5591, 0.773, 0.3533], ["Ti", 0.0567, 0.5913, 0.5998], ["Ti", 0.9894, 0.9879, 0.3088], ["O", 0.3411, 0.558, 0.4999], ["O", 0.817, 0.6203, 0.3579], ["O", 0.89, 0.7076, 0.4642], ["O", 0.6868, 0.4185, 0.4807], ["O", 0.0821, 0.9007, 0.5859], ["O", 0.7965, 0.0921, 0.8588], ["O", 0.1333, 0.7021, 0.53], ["O", 0.0848, 0.3491, 0.5119], ["Ti", 0.5244, 0.0975, 0.5646], ["Ti", 0.4604, 0.7653, 0.5146], ["Ti", 0.7531, 0.0093, 0.6781], ["O", 0.9343, 0.4661, 0.4729], ["O", 0.5191, 0.2379, 0.3059], ["O", 0.5327, 0.3926, 0.3932], ["O", 0.5957, 0.8608, 0.705], ["O", 0.3884, 0.2806, 0.6812], ["Ti", 0.8755, 0.2151, 0.5849], ["Ti", 0.7711, 0.4248, 0.5513], ["O", 0.6465, 0.6489, 0.4207], ["O", 0.2466, 0.8009, 0.7677], ["O", 0.8193, 0.4431, 0.2543], ["Ti", 0.354, 0.6004, 0.6372], ["O", 0.3856, 0.3423, 0.4916], ["Ti", 0.4372, 0.8844, 0.7391], ["Ti", 0.0097, 0.0187, 0.5919], ["O", 0.6365, 0.6188, 0.5242], ["Ti", 0.0266, 0.7861, 0.5251], ["Zr", 0.155, 0.5568, 0.4629], ["O", 0.6168, 0.8433, 0.4748], ["O", 0.1503, 0.2053, 0.4302], ["O", 0.7078, 0.6208, 0.6388], ["O", 0.447, 0.0368, 0.7159], ["O", 0.8286, 0.9173, 0.6371], ["O", 0.4248, 0.1284, 0.5117], ["O", 0.3071, 0.3974, 0.6059], ["Ti", 0.7683, 0.7926, 0.4701], ["O", 0.0665, 0.6317, 0.6717], ["O", 0.0014, 0.2047, 0.6343], ["O", 0.9903, 0.1491, 0.3301], ["O", 0.6244, 0.3625, 0.5999], ["O", 0.0888, 0.6821, 0.4089], ["O", 0.2228, 0.0327, 0.755], ["Ti", 0.5727, 0.4386, 0.6616], ["Ti", 0.7008, 0.7353, 0.5908], ["Ti", 0.8973, 0.575, 0.417], ["O", 0.5918, 0.0251, 0.3123], ["O", 0.2815, 0.3057, 0.3294], ["Ti", 0.955, 0.5434, 0.8497], ["O", 0.7245, 0.2281, 0.5298], ["Ti", 0.7897, 0.722, 0.8215], ["O", 0.7843, 0.5462, 0.8412], ["Ti", 0.9821, 0.1395, 0.4718], ["O", 0.1672, 0.2368, 0.859], ["Ti", 0.2574, 0.38, 0.5327], ["O", 0.8133, 0.847, 0.3039], ["O", 0.5629, 0.966, 0.8024], ["O", 0.5197, 0.7165, 0.5908], ["O", 0.9574, 0.4267, 0.9023], ["Ti", 0.277, 0.128, 0.4805], ["O", 0.3363, 0.8915, 0.3611], ["O", 0.7903, 0.8163, 0.8835], ["Zr", 0.5058, 0.8941, 0.3932], ["O", 0.0756, 0.027, 0.2422], ["O", 0.7864, 0.3799, 0.3828], ["O", 0.1562, 0.4597, 0.3945], ["Ti", 0.1923, 0.8884, 0.3958], ["O", 0.6552, 0.4119, 0.7196], ["Ti", 0.3154, 0.0927, 0.68], ["O", 0.2042, 0.016, 0.8554], ["O", 0.4777, 0.9231, 0.5499], ["O", 0.0847, 0.9199, 0.3497], ["O", 0.8126, 0.129, 0.7372], ["O", 0.1537, 0.9295, 0.473], ["O", 0.8869, 0.0845, 0.5414], ["Ti", 0.5399, 0.6766, 0.7486], ["Ti", 0.1352, 0.8642, 0.8032], ["Ti", 0.6861, 0.8963, 0.8589], ["O", 0.6974, 0.2862, 0.8125], ["O", 0.7112, 0.1042, 0.6248], ["Ti", 0.6719, 0.6942, 0.3395], ["O", 0.4387, 0.2947, 0.8103], ["O", 0.8963, 0.6096, 0.5692], ["O", 0.8956, 0.2125, 0.4328], ["O", 0.3459, 0.7365, 0.6786], ["Ti", 0.1891, 0.2816, 0.6737], ["O", 0.6145, 0.0952, 0.4254], ["O", 0.178, 0.2457, 0.7462], ["O", 0.0098, 0.4991, 0.7865], ["Ti", 0.1353, 0.2933, 0.3673], ["Ti", 0.7595, 0.2607, 0.4436], ["Ti", 0.7224, 0.1379, 0.7998], ["O", 0.4825, 0.5571, 0.6878], ["O", 0.2177, 0.5773, 0.5889], ["O", 0.3524, 0.7658, 0.454], ["Zr", 0.1693, 0.596, 0.7337], ["O", 0.147, 0.092, 0.6517], ["O", 0.8905, 0.9592, 0.4404], ["O", 0.6119, 0.5769, 0.7894], ["Ti", 0.2486, 0.1865, 0.8048], ["O", 0.3216, 0.1043, 0.4066], ["O", 0.8612, 0.8435, 0.5428], ["H", 0.1096, 0.9744, 0.2216], ["H", 0.8923, 0.4793, 0.2268], ["H", 0.6874, 0.061, 0.3003], ["H", 0.5675, 0.099, 0.3069], ["H", 0.9179, 0.3265, 0.8976], ["H", 0.4294, 0.7804, 0.8814], ["H", 0.1762, 0.0061, 0.8941], ["H", 0.0693, 0.2045, 0.8663]]}, "definitions": "The barrier for holes is the channel's valence edge less the insulator's, and that for electrons is the insulator's conduction edge less the channel's. By our own rule, the glass's valence edge passes over one filled level for every 20 anions, which in oxides usually puts it 0.2 to 0.7 eV under the highest, and with nitrogen can put it further. Its conduction edge passes over up to as many empty levels that are spread over fewer than ten atoms.", "run_times": ["r²SCAN and HSE06 on the channel in our DFT code, 2 runs (3 to 12 atoms): 8 to 30 s each on 16 vCPUs (AMD EPYC, Intel Xeon).", "melt, quench and vibrations of the glass with PET-MAD, 6 runs (102 atoms): 1,871 to 3,181 s each on 4 vCPUs (AMD EPYC).", "r²SCAN relaxation of the glass in our DFT code, 6 runs (102 atoms): 281 to 571 s each on 16 vCPUs (AMD EPYC, Intel Xeon).", "levels of the glass in our DFT code, once with HSE06 and twice with dielectric-dependent PBE0, 6 runs (102 atoms): 290 to 470 s each on 16 vCPUs (AMD EPYC, Intel Xeon).", "melt and quench of the film with PET-MAD, 16 runs (126 atoms): 878 to 4,429 s each on 4 vCPUs (AMD EPYC, Intel Xeon).", "relaxation of the sheet on the film with PET-MAD and D3, 16 runs (162 atoms): 410 to 1,611 s each on 4 vCPUs (AMD EPYC, Intel Xeon).", "r²SCAN+rVV10 relaxation of the stack in our DFT code, 15 runs (162 atoms): 62 to 128 s each on 16 vCPUs (AMD EPYC, Intel Xeon).", "r²SCAN+rVV10 relaxation of the stack in our DFT code, with no result as it stopped with an error, 2 runs: 146 to 153 s each on 16 vCPUs (AMD EPYC)."]}